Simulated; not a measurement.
{"formula": "Mg2CoH4", "space_group": "Cmcm", "property": "effective masses", "method": {"name": "r²SCAN without spin–orbit coupling or phonons, as the bare bands' conductivity masses, averaged over each edge's carriers at 300 K", "program": "The DFT code and BoltzTraP2 26.3.1", "known_error": "We have no test on magnets, whose masses depend strongly on the functional."}, "notes": ["A carrier's mass is the harmonic mean over directions.", "The distance to the next band is the least at one k-point, among the states within 0.1 eV of the edge.", "The moments are held in their order, which a real crystal may have lost at 300 K. Another order, even of nearly the same energy, can halve or double a heavy mass.", "The remaining notes are on the crystal's structure and ground state.", "r²SCAN can choose the wrong magnetic order, or give one to a crystal that really has none.", "r²SCAN puts the magnetic metals Cr, Fe and Co too low in energy beside many of their compounds, so this crystal's energy above the hull may be too high."], "caution": "Some of these results are doubtful; see the notes after them.", "structure": {"cell": {"a": 6.652, "b": 8.179, "c": 4.723}, "sites": [["Mg", "8g", 0.2139, 0.139, 0.25], ["Co", "4c", 0, 0.8584, 0.25], ["H", "8f", 0, 0.2767, 0.5112], ["H", "8g", 0.2319, 0.8933, 0.25]], "relaxed_in": "r²SCAN", "starting_structure": "a calculated one, made by putting other elements into a structure from the Materials Project or the Crystallography Open Database and relaxing it with the learned potential PET-OMat"}, "values": {"electron_mass_mₑ": 0.81, "electron_masses_by_direction_mₑ": {"along c": 0.42, "along b": 1.3, "along a": 1.7}, "electron_density_of_states_mass_mₑ": 0.97, "effective_density_of_conduction_states_at_300_K_per_cm3": 2.4e+19, "distance_to_the_next_conduction_band_of_its_spin_eV": 0.68, "hole_mass_mₑ": 2.0, "hole_masses_by_direction_mₑ": {"along c": 1.3, "along a": 2.3, "along b": 3.0}, "hole_density_of_states_mass_mₑ": 3.3, "effective_density_of_valence_states_at_300_K_per_cm3": 1.5e+20, "distance_to_the_next_valence_band_of_its_spin_eV": 0.19}, "ground_state": {"method": "r²SCAN", "program": "dft", "energy_above_hull_meV_per_atom": 37, "magnetic_order": "antiferromagnetic"}, "notes_on_the_results": {"notes": ["The gap of these bands, 0.65 eV, is well under HSE06's, 1.54, but HSE06 can overstate the gaps of such compounds, so either may be the nearer.", "The magnetic cell is twice as large as the crystal's primitive cell. That folds the bands, so the next band can be the same one, brought from another wavevector.", "The remaining notes are on the crystal's structure and ground state.", "Without a U, the gap in r²SCAN of a compound with moments on an open d shell can be several times too narrow."]}, "run_times": {"this_property": ["r²SCAN single point with band energies, 7 runs (28 atoms, 144 k-points, spin-polarised): from 8 s (bands at 45 k-points) to 66 s (bands at 103 k-points) on 16 vCPUs, summing to 3.4 min.", "BoltzTraP2, band interpolation and Boltzmann transport (28 atoms, 8 bands, 628 irreducible k-points): 18 s on 4 vCPUs (AMD EPYC).", "Together these used 56 vCPU-minutes."]}}